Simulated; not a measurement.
{"formula": "La4P2Se", "space_group": "R-3m", "property": "magnetic ground state among collinear orders", "method": {"name": "r²SCAN+rVV10", "program": "dft", "known_error": "On metals with no moment on V to Ni or in an f shell in our tests, it told rightly whether a magnet has a net moment or is an antiferromagnet in 4 of 7, gave moments to 7 of 18 that have no magnetic order, and made weak magnets' moments several times too large. Its competing phases and elements may have used any of our builds. Put on one zero, their energies agreed within 0.13 meV per atom in nine of ten, but about one magnetic run in fifty ended in another state."}, "notes": ["The moments are spins alone, and a site's is that within a sphere whose radius is about 0.4 of its atom's shortest bond.", "A label such as La1 counts that element's sites, in the structure's order."], "caution": "Some of these results are doubtful; see the notes after them.", "structure": {"cell": {"a": 4.22, "c": 41.472}, "sites": [["La", "6c", 0, 0, 0.1269], ["La", "6c", 0, 0, 0.2872], ["P", "6c", 0, 0, 0.4194], ["Se", "3a", 0, 0, 0]], "relaxed_in": "r²SCAN+rVV10", "starting_structure": "a calculated one from the Alexandria database"}, "values": {"magnetic_order": "antiferromagnetic", "kind_of_order_is_decided_in_this_method": true, "net_moment_μB_per_formula_unit": 0.0, "site_moments_μB": {"La1": [0.14, -0.14], "La2": [0.01, -0.01]}, "list_of_orders": [{"order": "spins opposed in 1/3 of the La1–La1 pairs at 4.08 Å and all at 10.43 Å", "energy_meV_per_magnetic_atom": -0.2}, {"order": "parallel spins", "energy_meV_per_magnetic_atom": 0}, {"order": "the ground state's order (spins opposed in 1/3 of the La1–La1 pairs at 4.08 Å and none at 10.43 Å)", "energy_meV_per_magnetic_atom": 0.2}, {"order": "spins opposed in none of the La1–La1 pairs at 4.08 Å and all at 10.43 Å", "energy_meV_per_magnetic_atom": 6.8}, {"order": "spins opposed in all of the La1–La1 pairs at 4.08 Å and all at 10.43 Å", "energy_meV_per_magnetic_atom": 24}]}, "ground_state": {"method": "r²SCAN+rVV10", "program": "dft", "energy_above_hull_meV_per_atom": 43}, "notes_on_the_results": {"notes": ["By their coarse meshes of k-points, the list's energies can be several meV off.", "Spins are opposed in 1/3 of the La1–La1 pairs at 4.10 Å and in 2/3 at 4.22 Å. Each spin is spread over several atoms or lies between them. The spin density's absolute value adds up to 1.70 μB per formula unit, and the moments within atomic spheres, without their signs, to 0.30. The state that counts as parallel spins has a net moment of 2.35 μB per formula unit. DFT often gives a metal weak moments that the real one lacks, so this one's may not be real.", "This is the lowest state found from 17 collinear starts. The list's distances and energies, per magnetic atom, are from rougher runs with fewer k-points, on the structure relaxed from parallel spins. With the two compared states relaxed and with the full k-points, this state lies 8.8 meV per magnetic atom below parallel spins. Most of the moment lies outside the spheres of the atoms that count as magnetic, so these energies aren't couplings between those atoms' spins. The list leaves out the starts that lost their opposed spins, or that were compared only on other k-points, and some higher states. With the full k-points, the start that is lowest in the list ends 3.1 meV per magnetic atom above this order, before either is relaxed. On the structure relaxed from parallel spins, this order lies 6.3 meV per magnetic atom below them with the full k-points, and 3.6 below them with a finer mesh. The atoms that count as magnetic here are half of the La."]}}